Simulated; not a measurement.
{"formula": "CrMnAl2", "space_group": "P4mm", "property": "magnetocrystalline anisotropy and orbital moments", "method": {"name": "r²SCAN with spin–orbit coupling, in the projected form, by second variation, summed by tetrahedra", "program": "dft", "known_error": "On 20 ferromagnetic metals in our tests, given their measured structures and orders, it had the measured easy direction for 16 and the anisotropy constant within a factor of two for 10, but another order can reverse its sign. r²SCAN has no unique form for spins that can tilt. On 60 random magnets with small cells, in the DFT code but with smearing, older PAW data and coarser k-meshes, the spin–orbit part in its multicollinear form, which we trust less, differed from the projected form's by a median of 21%, and had the other sign for 6. In the projected form, second variation came within 10% of self-consistent runs for 56 of the 58 of those that had both."}, "notes": ["In the calculated order, spins are opposed in all of the Cr–Mn pairs at 2.57 Å and in none of the Cr–Cr pairs at 3.07 Å. The real crystal's pattern can be another.", "The anisotropy is for 0 K, and includes the dipolar energy. We haven't tested the orbital moments against measurements.", "An element's sites are numbered as they come in the structure.", "The remaining notes are on the crystal's structure and ground state.", "r²SCAN puts the magnetic metals Cr, Fe and Co too low in energy beside many of their compounds, so one that has been made can seem unstable, most of all where that element is among its competing phases.", "r²SCAN can give a metal moments that are too large, or that the real one lacks, and can choose the wrong order."], "values": {"anisotropy_constant_MJ_per_m3": -0.085, "anisotropy_energy_meV_per_magnetic_atom": -0.015, "easy_plane_at_right_angles_to": "c", "direction_is_clear_of_the_k_point_error": true, "spin_magnetisation_T": 0.16, "orbital_moments_μB": {"spins along c": {"Cr": -0.005, "Mn": 0.016}, "spins along a": {"Cr": -0.001, "Mn": 0.014}}}, "structure": {"cell": {"a": 3.072, "c": 5.847}, "sites": [["Cr", "1a", 0, 0, 0], ["Mn", "1b", 0.5, 0.5, 0.2351], ["Al", "1a", 0, 0, 0.4792], ["Al", "1b", 0.5, 0.5, 0.7567]], "relaxed_in": "r²SCAN", "starting_structure": "a calculated one from the Alexandria database"}, "ground_state": {"method": "r²SCAN", "program": "dft", "energy_above_hull_meV_per_atom": 156, "magnetic_order": "ferrimagnetic"}, "notes_on_the_results": {"notes": ["Spin–orbit coupling is added to the collinear state by second variation. In r²SCAN the spin moments within atomic spheres are Cr −2.20, Mn 3.14, Al1 −0.06 μB. The magnetic atoms are taken to be those of Cr and Mn.", "The spins lie in the plane at right angles to c. Along c they cost 0.0147 meV per magnetic atom more, so K = −0.085 MJ/m³, to within about 0.021 from the k-points and how they are summed.", "In meV per magnetic atom, the energy along a less that along c is made of +0.0242 from spin–orbit coupling in second variation with smearing, −0.0040 from removing the smearing and −0.0349 from the dipolar fields between the atoms (without a sample's shape). Half the change in each element's spin–orbit energy is Cr +0.0469, Mn −0.0196, Al −0.0033. That splits what two elements cause together equally between them, and would add up to the first part if second order were exact.", "Orbital moments are means over a site's atoms, projected on orthogonalised (Löwdin) atomic orbitals, in second variation, and positive where parallel to the atom's spin.", "The anisotropy field 2|K|/M would be 1.34 T, but no field, magnetic hardness or energy product is given as a value where μ₀M is under 0.2 T.", "The dipolar part is summed over the spin density of the run without spin–orbit coupling. It leaves out each atom's field on itself, taking an atom to be all the points that lie nearest to it. With touching spheres as the atoms, it would be −0.0335 meV per magnetic atom, in place of −0.0349.", "In its projected form, r²SCAN sees the spin density only along the direction that is being tested, so a tilt of the spins away from that direction has no exchange field.", "The finest k-mesh has 23,328 points. The directions' energies are summed on it by tetrahedra, which have no smearing but converge more slowly with the k-mesh. The density, the spin and orbital moments and the elements' shares have a Gaussian smearing of 0.1 eV. The PAW data and the cutoff, of 528 eV, are the defaults of the DFT code."]}, "run_times": {"this_property": ["r²SCAN single point (4 atoms, 864 k-points, spin-polarised): 11 s on 4 vCPUs (Intel Xeon).", "NumPy and SciPy, dipolar sum over the spin density: 1 s on 4 vCPUs (Intel Xeon).", "r²SCAN single point with force-theorem magnetic anisotropy, continued from the converged state, 2 runs (4 atoms, 864 k-points, spin-polarised): 65 s (6,912-point k-mesh for the non-self-consistent bands) and 2.0 min (23,328-point k-mesh for the non-self-consistent bands) on 4 vCPUs (Intel Xeon).", "Together these used 13 vCPU-minutes."]}}